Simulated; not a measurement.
{"formula": "Ag2GaSbS4", "space_group": "Pmn2_1", "property": "refractive index and optical absorption", "method": {"name": "r²SCAN by independent particles, moved to HSE06's gap, without excitons, local fields, phonons or spin–orbit coupling", "program": "dft", "known_error": "In our tests on 54 crystals with direct gaps over 1.2 eV, it missed the refractive index measured below the gap by 3% on average, while Abbe numbers were about a quarter too high, and absorption near the edge was often only half the measured."}, "notes": ["Local fields, which are strong in a molecule or a molecular ion, would lower the index most along its bonds, and can halve the birefringence. If p, d or f levels of Sb form a band edge, spin–orbit coupling mixes them, which can brighten a weak or forbidden transition, though not one that parity forbids, and can shrink the spread between polarisations.", "The onsets share the error of HSE06's gap. In our tests on 80 compounds of Cu or Ag, HSE06 missed the measured gap by 0.35 eV on average, and was usually too narrow.", "Coordinates of k are in the reciprocal axes of the conventional cell.", "The remaining notes are on the crystal's structure and ground state.", "r²SCAN puts Cu's and Ag's filled d levels too high, so such a compound's gap is typically 0.6 to 1.1 eV too narrow, and can close."], "structure": {"cell": {"a": 9.024, "b": 6.586, "c": 6.236}, "sites": [["Ag", "4b", 0.2443, 0.1884, 0], ["Ga", "2a", 0, 0.3508, 0.4972], ["Sb", "2a", 0, 0.7246, 0.9722], ["S", "2a", 0, 0.3596, 0.8721], ["S", "2a", 0, 0.6798, 0.3718], ["S", "4b", 0.2118, 0.1937, 0.4049]], "relaxed_in": "r²SCAN", "starting_structure": "a calculated one from the Alexandria database"}, "values": {"refractive_index_at_long_wavelengths": 2.72, "electronic_permittivity": 7.41, "refractive_index_at_589_nm": 3.07, "refractive_index_at_589_nm_by_polarisation": {"along a": 3.59, "along b": 2.68, "along c": 2.85}, "birefringence_at_long_wavelengths": 0.545, "birefringence_at_589_nm": 0.904, "abbe_number": null, "onset_of_direct_absorption_at_1_per_μm_eV": 2.47, "onset_above_band_gap_eV": 0.45, "onset_of_direct_absorption_at_10_per_μm_eV": 2.78, "direct_absorption_at_589_nm_per_μm": 0, "efficiency_of_an_ideal_solar_cell_0.5_μm_thick_by_direct_absorption_percent": 11.0}, "ground_state": {"method": "r²SCAN", "program": "dft", "energy_above_hull_meV_per_atom": 62, "magnetic_order": "none"}, "notes_on_the_results": {"notes": ["Every transition is moved up by 0.65 eV, which makes the least direct gap 2.30 eV, as in HSE06. The band gap in HSE06 is 2.02 eV, and without phonons nothing is absorbed between the two.", "The transition across r²SCAN's least direct gap, at a point near k = (0, 0.48, 0.4), is forbidden or nearly so: its Kane energy 2|p|²/m is under 0.01 eV. The first transition at that point whose mean Kane energy is 1 eV or more lies 0.39 eV higher.", "Some polarisation reaches 1 per μm at 2.41 eV, and at 2.73 eV all of them do, a spread of 0.32 eV. By axis, it is first reached at 2.41 eV along a, 2.73 eV along b and 2.64 eV along c.", "Up to 9 eV, the mean ε₂, smoothed by 0.1 eV, has peaks of 9.7 at 3.3 eV and 8.2 at 5.9 eV.", "The mean index rises by 0.4842 from 656 to 486 nm, for an Abbe number of 4.3, which doesn't count, since the crystal absorbs at or near those wavelengths.", "Sunlight (AM1.5G) offers 14.2 mA/cm² above the band gap of 2.02 eV, of which a film 500 nm thick on a mirror, with no reflection at its front, absorbs 7.0 by direct transitions. With only the radiative loss of a perfect absorber with that gap, a film's efficiency would be 11.0%."]}, "run_times": {"this_property": ["HSE06 single point with band energies (16 atoms, 54 k-points, bands at 9 k-points): 59 s on 16 vCPUs (AMD EPYC).", "r²SCAN single point with independent-particle optics (16 atoms, 54 k-points, 159 bands, k·p interpolation between the k-points): 85 s on 4 vCPUs (AMD EPYC).", "r²SCAN single point with independent-particle optics (16 atoms, 54 k-points, 1 k-point for the optics, 28 empty bands): 38 s on 4 vCPUs (AMD EPYC).", "Together these used 24 vCPU-minutes."]}}